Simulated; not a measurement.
{"formula": "SOCl2", "space_group": "P2_1/c", "property": "electric field gradients and quadrupole couplings", "method": {"name": "r²SCAN+rVV10", "program": "dft", "known_error": "In our tests on 74 crystals, 83 quadrupole couplings of various elements lay typically 10% from the measured ones, and within 25% four times in five, though small ones can be far off."}, "notes": ["The gradients are for atoms at rest. Vzz is the tensor's principal value of largest size. A coupling is the size of eQVzz/h, for the isotope's tabulated quadrupole moment Q (Stone, IAEA, INDC(NDS)-0833, 2021). A site's number counts its element's sites in the structure's order.", "The remaining notes are on the crystal's structure and ground state.", "In a crystal of molecules, the gap in r²SCAN+rVV10 was typically 35 to 45% narrower than by G₀W₀ in our tests."], "values": {"sites": {"S": {"Vzz_1e21_V_per_m2": -19.1, "asymmetry": 0.16, "isotope": "33S", "quadrupole_coupling_size_MHz": 32.0, "highest_NQR_line_MHz": 16.1}, "Cl1": {"Vzz_1e21_V_per_m2": 31.5, "asymmetry": 0.04, "Vzz_axis": "towards a neighbouring S", "isotope": "35Cl", "quadrupole_coupling_size_MHz": 62.2, "highest_NQR_line_MHz": 31.1}, "Cl2": {"Vzz_1e21_V_per_m2": 31.6, "asymmetry": 0.02, "Vzz_axis": "towards a neighbouring S", "isotope": "35Cl", "quadrupole_coupling_size_MHz": 62.4, "highest_NQR_line_MHz": 31.2}, "O": {"Vzz_1e21_V_per_m2": 9.8, "asymmetry": 0.34, "isotope": "17O", "quadrupole_coupling_size_MHz": 6.07, "highest_NQR_line_MHz": 1.78}}}, "structure": {"cell": {"a": 8.696, "b": 5.747, "c": 7.446, "beta": 100.2}, "sites": [["S", "4e", 0.1621, 0.0576, 0.2582], ["Cl", "4e", 0.2532, 0.7345, 0.9108], ["Cl", "4e", 0.3761, 0.2075, 0.2329], ["O", "4e", 0.0908, 0.2044, 0.3782]], "relaxed_in": "r²SCAN+rVV10", "starting_structure": "a calculated one from the Materials Project"}, "ground_state": {"method": "r²SCAN+rVV10", "program": "dft", "energy_above_hull_meV_per_atom": 0, "magnetic_order": "none"}, "notes_on_the_results": {"notes": ["By Löwdin's projections, Cl1's p orbital along the axis of Vzz holds 1.36 electrons, and the two across it 1.94 each on average; Cl2's p orbital along the axis of Vzz holds 1.35 electrons, and the two across it 1.93 each on average. These counts move charge from anions to cations, so they compare only between sites with like neighbours, and to about 0.03 electron. In our tests such counts followed large changes of a gradient, but not always those of about 10%."]}, "run_times": {"this_property": ["r²SCAN+rVV10 single point with electric field gradients (16 atoms, 120 k-points): 6 s on 16 vCPUs (AMD EPYC).", "r²SCAN+rVV10 single point (16 atoms, 120 k-points): 16 s on 16 vCPUs (Intel Xeon).", "Together these used 5.9 vCPU-minutes."]}}